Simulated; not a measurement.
{"formula": "MgBi3", "space_group": "Imm2", "property": "relaxed structure and formation energy", "method": {"name": "r²SCAN+rVV10", "program": "dft", "known_error": "On layered crystals in our tests, it missed measured formation enthalpies by 0.08 eV per atom and volumes by 1.9% on average. Its competing phases and elements may have used any of our builds. Put on one zero, their energies agreed within 0.13 meV per atom in nine of ten, but about one magnetic run in fifty ended in another state."}, "notes": ["The values with spin–orbit coupling rest on a further run, with no atom moved. All the others leave it out.", "The hull is built from a list of measured and predicted phases of these elements, in the same method. Most of those were relaxed by a learned potential and then loosely by DFT, which in a few left the potential's cell as it was.", "Without spin–orbit coupling, which lowers free atoms of Tl, Pb, Bi and Po, the cohesive energy is too high.", "The states at the Fermi level are averaged over about 0.1 eV.", "A label such as Bi1 counts that element's sites, in the structure's order.", "The formation energy is relative to hcp Mg and rhombohedral Bi."], "structure": {"cell": {"a": 3.353, "b": 12.262, "c": 5.842}, "sites": [["Mg", "2a", 0, 0, 0], ["Bi", "2b", 0, 0.5, 0.0507], ["Bi", "4d", 0, 0.3076, 0.6921]], "relaxed_in": "r²SCAN+rVV10", "before_relaxation": {"source": "a calculated one from the Alexandria database", "space_group": "Imm2", "cell": {"a": 3.369, "b": 11.749, "c": 6.123}, "sites": [["Mg", "2a", 0, 0, 0], ["Bi", "2b", 0, 0.5, 0.0507], ["Bi", "4d", 0, 0.2934, 0.7054]]}}, "values": {"formation_energy_eV_per_atom": 0.017, "energy_above_hull_meV_per_atom": 146, "cohesive_energy_eV_per_atom": 2.35, "band_gap_eV": 0.0, "states_at_fermi_level_per_eV_per_atom": 0.63, "unenhanced_sommerfeld_coefficient_mJ_per_K2_per_mol_of_atoms": 1.49, "density_g_per_cm3": 9.0, "volume_Å3_per_atom": 30.03, "magnetic_order": "none", "formation_energy_with_spin_orbit_eV_per_atom": 0.023, "band_gap_with_spin_orbit_eV": 0.0, "states_at_fermi_level_with_spin_orbit_per_eV_per_atom": 0.57, "dimensions_of_bonding": 2, "is_polar": true, "nearest_neighbours_Å": {"Mg–Bi": 3.1}, "neighbours": {"Mg": "8 Bi (4 at 3.10, 2 at 3.11 and 2 at 3.63 Å) and 2 Mg at 3.35 Å [2 more Bi at 4.18 Å]", "Bi1": "4 Mg (2 at 3.11 and 2 at 3.63 Å) and 4 Bi (2 at 3.15 and 2 at 3.35 Å)", "Bi2": "2 Mg at 3.10 Å and 7 Bi (1 at 3.15, 2 at 3.35 and 4 at 3.65 Å)"}, "lowest_mixture_of_other_formulas": [{"formula": "Bi", "share_of_atoms": 0.583}, {"formula": "Mg3Bi2", "space_group": "P-3m1", "share_of_atoms": 0.417, "formation_energy_eV_per_atom": -0.31, "structure_is_from": "the Materials Project"}], "energy_above_that_mixture_meV_per_atom": 146}, "notes_on_the_results": {"notes": ["DFT reaches this structure both by itself and after a learned potential has taken the relaxation's first steps. No distortion of lower symmetry was looked for, except any that an order of spins or orbitals brings, so the crystal may be unstable against one.", "The strongest bonds, judged by their lengths, form layers, and the shortest contact between those is Bi–Bi at 3.65 Å.", "Another structure of this formula, one from the Materials Project in space group P6_3/mmc, lies 58 meV per atom above the crystal.", "No moments survive from a start with parallel spins. The first, coarse run had moments, which died in the relaxation."]}, "run_times": {"relaxation_and_ground_state": ["The learned potential PET-MAD, first guess at the structure, which DFT may not use (4 atoms): 18 s on 4 vCPUs (AMD EPYC).", "r²SCAN+rVV10 single point, 4 runs (4 atoms): from 5 s (80 k-points, spin-polarised) to 20 s (288 k-points, spin-polarised, light settings) on 4 vCPUs, summing to 41 s.", "r²SCAN+rVV10 relaxation, 3 runs (4 atoms): from 18 s to 24 s (both of those: 432 k-points, spin-polarised, 9 steps) on 16 vCPUs (AMD EPYC), summing to 61 s.", "r²SCAN+rVV10 relaxation, 2 runs (4 atoms, 128 k-points): 25 s (6 steps) and 26 s (8 steps) on 4 vCPUs (Intel Xeon).", "r²SCAN+rVV10 single point with band energies (4 atoms, 432 k-points, bands at 307 k-points): 6 s on 16 vCPUs (AMD EPYC).", "r²SCAN+rVV10 single point with density of states (4 atoms, 1,296 k-points): 8 s on 16 vCPUs (AMD EPYC).", "r²SCAN+rVV10+SOC single point with density of states (4 atoms, 1,296 k-points): 40 s on 16 vCPUs (AMD EPYC).", "Together these used 38 vCPU-minutes."]}}